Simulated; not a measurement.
{"formula": "Rb2TcF6", "space_group": "P-3m1", "property": "relaxed structure and formation energy", "method": {"name": "r²SCAN", "program": "dft", "known_error": "On oxides and halides in our tests, it missed measured formation enthalpies by 0.07 eV per atom and volumes by 1% on average. Its competing phases and elements may have used one too. Put on one zero, their energies agreed within 0.13 meV per atom in nine of ten, but about one magnetic run in fifty ended in another state."}, "notes": ["A learned potential took the relaxation's first steps, and DFT finished it. No distortion of lower symmetry was looked for, except any that an order of spins or orbitals brings, so the crystal may be unstable against one.", "The hull is built from a list of measured and predicted phases of these elements, in the same method. Most of those were relaxed by a learned potential and then loosely by DFT, which in a few left the potential's cell as it was.", "In our tests the cohesive energies of 22 transition metals missed by 0.4 eV per atom on average, and a compound carries its elements' errors in proportion.", "The density takes Tc's mass number as 98.", "The formation energy is relative to bcc Rb, hcp Tc and F₂ molecules.", "Technetium has no stable isotope, so this crystal is radioactive.", "Its gap is called direct or indirect in the zone of the magnetic cell, which is twice as large as the crystal's primitive cell and folds its bands.", "r²SCAN can choose the wrong magnetic order, or give one to a crystal that really has none."], "caution": "Some of these results are doubtful; see the notes after them.", "structure": {"cell": {"a": 5.981, "c": 4.759}, "sites": [["Rb", "2d", "1/3", "2/3", 0.2944], ["Tc", "1a", 0, 0, 0], ["F", "6i", 0.157, 0.843, 0.776]], "relaxed_in": "r²SCAN", "before_relaxation": {"source": "a measured one from the Crystallography Open Database", "space_group": "P-3m1", "cell": {"a": 5.949, "c": 4.759}, "sites": [["Rb", "2d", "1/3", "2/3", 0.3003], ["Tc", "1a", 0, 0, 0], ["F", "6i", 0.1569, 0.8431, 0.7771]]}}, "values": {"formation_energy_eV_per_atom": -2.873, "energy_above_hull_meV_per_atom": 0, "cohesive_energy_eV_per_atom": 4.32, "band_gap_eV": 2.85, "gap_is_direct": false, "least_direct_gap_eV": 2.88, "density_g_per_cm3": 4.31, "volume_Å3_per_atom": 16.38, "magnetic_order": "antiferromagnetic", "kind_of_order_is_decided_in_this_method": true, "net_moment_μB_per_formula_unit": 0.0, "dimensions_of_bonding": 3, "is_polar": false, "nearest_neighbours_Å": {"Tc–F": 1.94, "Rb–F": 2.93}, "neighbours": {"Rb": "12 F (3 at 2.93, 6 at 3.01 and 3 at 3.07 Å) [RbF₁₂ anticuboctahedron]", "Tc": "6 F at 1.94 Å [TcF₆ octahedron]", "F": "1 Tc at 1.94 Å and 4 Rb (1 at 2.93, 2 at 3.01 and 1 at 3.07 Å)"}, "shortest_distances_of_other_pairs_Å": {"Rb–Tc": 3.73, "Rb–Rb": 3.97}, "lowest_mixture_of_other_formulas": [{"formula": "Rb3TcF7", "space_group": "P4/mbm", "share_of_atoms": 0.611, "formation_energy_eV_per_atom": -2.859, "structure_is_by_analogy": true}, {"formula": "RbTcF5", "space_group": "P2_12_12_1", "share_of_atoms": 0.389, "formation_energy_eV_per_atom": -2.723, "structure_is_by_analogy": true}], "energy_above_that_mixture_meV_per_atom": -66}, "measured": ["Measured at 200 K: a = 5.949 Å and c = 4.759 Å (Balasekaran et al., Inorganic Chemistry, 2013; COD 4335231). The relaxed volume is 1.1% larger. In the measured cell, the relaxed fractional coordinates put every atom within 0.03 Å of its measured place.", "Measured: volume 16.21 Å³/atom (200 K, diffraction)."], "notes_on_the_results": {"notes": ["The lowest orders that were compared lie within 1 meV per magnetic atom of each other, so in this method the crystal would order only below about 10 K, if at all, unless other pairs of spins couple more strongly.", "Another structure of this formula, one built by analogy with a form of Rb₂MnF₆, in space group Fm-3m, lies 23 meV per atom above the crystal.", "The relaxed crystal is itself among the listed phases, and the Materials Project or the COD lists a sample in its space group.", "Without a U, the gap in r²SCAN of a compound with moments on an open d shell can be several times too narrow."]}, "run_times": {"relaxation_and_ground_state": ["r²SCAN single point, 8 runs: from 5 s (9 atoms, 80 k-points, spin-polarised) to 15 s (9 atoms, 384 k-points, spin-polarised) on 4 vCPUs (AMD EPYC), summing to 67 s.", "r²SCAN single point (18 atoms, 192 k-points, spin-polarised): 14 s on 16 vCPUs (AMD EPYC).", "r²SCAN relaxation (9 atoms, 80 k-points, spin-polarised, 6 steps): 12 s on 4 vCPUs (AMD EPYC).", "r²SCAN single point with band energies, 2 runs (18 atoms, 192 k-points, spin-polarised): 17 s (bands at 83 k-points) and 19 s (bands at 58 k-points) on 16 vCPUs (AMD EPYC).", "Together these used 19 vCPU-minutes."]}}